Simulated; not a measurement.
{"formula": "RbAg2HfBr8", "space_group": "P-1", "property": "orbital make-up of the electronic states", "method": {"name": "r²SCAN+rVV10, with Löwdin's projections of the states", "program": "our DFT code", "known_error": "In our tests on 61 crystals, our DFT code and VASP agreed within 0.05 eV on a centre and 1 point on a share nine times in ten, but another choice of orbitals often changes a share by 10 to 60% of itself, and typically moves a centre by 0.1 eV, or by 0.3 for an early metal's d and 0.7 for a metal's p."}, "notes": ["Our DFT code projects the states on free atoms' orbitals, made orthogonal by Löwdin's method, and our own script averages over energy, so counts and shares are approximate.", "A shell's centre is the mean energy of the middle 80% of its filled states, over all its element's atoms, and its marks are the means around their 10% and 90% points. Its count includes its share of the bonds, so a formally empty shell has one too.", "Energies are from the Fermi level, and states are counted down to −12 eV, or −17 for Rb 4p, Hf 5d and Br 4p. A shell may have gaps between its marks, so its centre is a mean and needn't be a level. Weight in a distant band can pull a mark far out, and the centre too.", "Densities of states are of both spins, and are converged to about 5%, except beside narrow peaks and in dips. Those at the Fermi level are averaged over about 0.1 eV, so beside a steep edge they take in its tail.", "The empty d shell of Rb isn't projected on, though those of Ca, Sr and Ba are. So the other atoms' figures take in part of that weight, and can read up to about a fifth higher than they would beside one of those three.", "The rest of the states lies in shells that aren't named, such as most elements' outer s, or in no orbital, as between the atoms. Most metals' empty p shells aren't projected on, so their neighbours' counts and shares take in part of that weight.", "These states are calculated without spin–orbit coupling, which would split Br 4p, Hf 5d and Rb 4p."], "caution": "The crystal's structure or ground state is in some doubt; see the notes after the results.", "values": {"filled_shells": {"Rb 4p": {"electrons_per_atom": 6.0, "centre_eV": -10.1, "lower_mark_eV": -10.1, "upper_mark_eV": -10.1}, "Ag 4d": {"electrons_per_atom": 9.8, "centre_eV": -2.96, "lower_mark_eV": -4.2, "upper_mark_eV": -1.3}, "Hf 5d": {"electrons_per_atom": 2.5, "centre_eV": null, "lower_mark_eV": null, "upper_mark_eV": -2.1}, "Br 4p": {"electrons_per_atom": 5.4, "centre_eV": -2.39, "lower_mark_eV": -4.2, "upper_mark_eV": -0.9}}, "states_at_the_fermi_level_per_eV_per_atom": 0.19, "mean_states_per_eV_per_atom_in_ranges_from_the_fermi_level": {"−1.5 to 0 eV": 0.82, "−0.3 to 0 eV": 0.33, "0 to 0.3 eV": 0.25, "0 to 1.5 eV": 0.056}, "shares_at_the_fermi_level_percent": {"Br 4p": 71, "Ag 4d": 27, "the rest": 2}, "states_at_the_fermi_level_per_eV_per_atom_of_its_element": {"Ag 4d": 0.31, "Hf 5d": 0.01, "Br 4p": 0.2}}, "structure": {"cell": {"a": 6.662, "b": 6.689, "c": 8.629, "alpha": 78.73, "beta": 82.64, "gamma": 83.19}, "sites": [["Rb", "1a", 0, 0, 0], ["Ag", "2i", 0.4557, 0.5139, 0.2114], ["Hf", "1g", 0, 0.5, 0.5], ["Br", "2i", 0.0763, 0.5631, 0.7764], ["Br", "2i", 0.1745, 0.8236, 0.3585], ["Br", "2i", 0.3472, 0.2718, 0.4824], ["Br", "2i", 0.4855, 0.2139, 0.0421]], "relaxed_in": "r²SCAN+rVV10", "starting_structure": "a calculated one from the Alexandria database"}, "ground_state": {"method": "r²SCAN+rVV10", "program": "our DFT code", "energy_above_hull_meV_per_atom": 50, "magnetic_order": "none"}, "notes_on_the_results": {"notes": ["Part of Hf 5d lies far down, among the s bands, which pull its lower mark down to −12.6 eV, and can pull its centre too, which comes out at −3.96 eV, so neither is given as a value.", "Within 1.5 eV of the Fermi level the density of states, per eV and atom and averaged over about 0.1 eV, is highest (1.66) at −1.40 eV. Within 1.5 eV of the Fermi level it is lowest (0.000) at +1.45 eV.", "The remaining notes are on the crystal's structure and ground state.", "The crystal's relaxation moved far from the starting structure.", "The ground state's Fermi level lies about 0.3 eV below a gap of about 2.3 eV, with 1 hole between them for every 12 atoms.", "By the formula's charges, there are holes on its Ag or its anions, which r²SCAN+rVV10 may spread too far. So the real crystal may have moments or a gap, as most other salts with such holes do in our calculations."]}, "run_times": {"this_property": ["Our DFT code, r²SCAN+rVV10 single point with density of states (12 atoms, 180 k-points, 800-point k-mesh for the density of states): 2.1 min on 16 vCPUs (Intel Xeon)."]}}